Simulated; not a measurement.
{"formula": "LaMnPdSi2", "space_group": "I-4m2", "property": "electric field gradients and quadrupole couplings", "method": {"name": "r²SCAN", "program": "our DFT code", "known_error": "In our tests on 74 crystals, none a known magnet or with a U, 83 quadrupole couplings lay typically 10% from the measured ones, but small ones can be far off, and in four salts with nearly degenerate d orbitals Fe's Mössbauer splittings were mostly 1.6 to 3 times too large."}, "notes": ["The gradients are for atoms at rest. Vzz is the tensor's principal value of largest size. A coupling is the size of eQVzz/h, for the isotope's tabulated quadrupole moment Q (Stone, IAEA, INDC(NDS)-0833, 2021).", "The gradient at Pd is what is left of large parts that cancel. In our repeats of gradients over 0.3 × 10²¹ V/m² that passed our other checks, our DFT code's and VASP's sizes differed by over a quarter at 3 of 36 sites of Pd and 12 of 55 of Pt.", "The gradients are those of the magnetic state, whose order, uneven filling of the orbitals or slight distortion can give a site a gradient or an asymmetry that the structure's symmetry forbids. Where it makes a site's atoms differ, the largest is given. An NQR line leaves out the hyperfine field of that order, which would split it.", "The remaining notes are on the crystal's structure and ground state.", "r²SCAN can give a metal moments that are too large, or that the real one lacks, and can choose the wrong order."], "caution": "Some of these results are doubtful; see the notes after them.", "values": {"sites": {"La": {"Vzz_1e21_V_per_m2": 0.36, "asymmetry": 0.0, "isotope": "139La", "quadrupole_coupling_size_MHz": 1.79, "highest_NQR_line_MHz": 0.383}, "Mn": {"Vzz_1e21_V_per_m2": 0.04, "asymmetry": 0.0, "Vzz_axis": "along c", "isotope": "55Mn", "quadrupole_coupling_size_MHz": 0.326, "highest_NQR_line_MHz": 0.098}, "Pd": {"Vzz_1e21_V_per_m2": 1.17, "asymmetry": 0.0, "isotope": "105Pd", "quadrupole_coupling_size_MHz": 18.6, "highest_NQR_line_MHz": 5.58}, "Si": {"Vzz_1e21_V_per_m2": -2.38, "asymmetry": 0.91}}}, "structure": {"cell": {"a": 4.226, "c": 10.333}, "sites": [["La", "2a", 0, 0, 0], ["Mn", "2c", 0, 0.5, 0.25], ["Pd", "2d", 0, 0.5, 0.75], ["Si", "4e", 0, 0, 0.382]], "relaxed_in": "r²SCAN", "starting_structure": "a calculated one from the Open Quantum Materials Database"}, "ground_state": {"method": "r²SCAN", "program": "our DFT code", "energy_above_hull_meV_per_atom": 0, "magnetic_order": "ferromagnetic"}, "notes_on_the_results": {"notes": ["At Mn, a coarser mesh of k-points changes the gradient by 21%.", "By Löwdin's projections, Mn's d orbitals hold 5.54 electrons, and dxy + dx²−y² − (dxz + dyz)/2 − dz² is +0.03, with z along the axis of Vzz. These counts move charge from anions to cations, so they compare only between sites with like neighbours, and to about 0.03 electron. A positive imbalance makes Vzz more positive, but uneven p orbitals, which aren't counted, often outweigh it.", "At La, Pd and Si, a coarser mesh of k-points may change the gradient by up to a quarter, or by 0.04 × 10²¹ V/m² where it is small.", "Where the asymmetry is near 1, Vzz's sign and axis say little."]}, "run_times": {"this_property": ["Our DFT code, r²SCAN single point with electric field gradients (5 atoms, 4,608 k-points, spin-polarised): 49 s on 16 vCPUs (AMD EPYC).", "Our DFT code, r²SCAN single point with electric field gradients (5 atoms, 2,025 k-points, spin-polarised): 80 s on 4 vCPUs (AMD EPYC).", "Our DFT code, r²SCAN single point (5 atoms, 12×12×12 k-mesh, spin-polarised): 97 s on 4 vCPUs (AMD EPYC).", "Together these used 25 vCPU-minutes."]}}